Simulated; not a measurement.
{"formula": "MgThN2", "space_group": "Pnma", "property": "spin–orbit splittings at the band edges", "method": {"name": "r²SCAN with spin–orbit coupling", "program": "dft", "known_error": "In our tests on 11 semiconductors with no atom heavier than tellurium, r²SCAN's split-off energies were typically 5% under the measured ones (in Carrier and Wei, arXiv:cond-mat/0403409), while its gaps are usually too narrow, and its spin splittings have had only one test against measurement (Sakano et al., arXiv:1205.3005)."}, "notes": ["The bands, and so the gap, were made self-consistent with spin–orbit coupling, with no atom moved.", "The crystal has an inversion, which with time reversal keeps every level twofold, so no band's spins are split.", "Coordinates of k are in the reciprocal axes of the conventional cell."], "structure": {"cell": {"a": 5.778, "b": 3.419, "c": 11.246}, "sites": [["Mg", "4c", 0.102, 0.25, 0.1012], ["Th", "4c", 0.398, 0.25, 0.8562], ["N", "4c", 0.2471, 0.25, 0.511], ["N", "4c", 0.3665, 0.25, 0.2497]], "relaxed_in": "r²SCAN", "starting_structure": "a guess, made by putting other elements into another crystal's structure, and relaxing or resizing it with learned potentials"}, "values": {"r²SCAN_gap_without_the_coupling_eV": 0.76, "r²SCAN_gap_with_the_coupling_eV": 0.73, "valence_top_at": "near k = (0.01, 0.47, 0.01)", "conduction_bottom_at": "Γ", "valence_spin_splitting_meV": 0, "valence_spin_splitting_coefficient_α_eV_Å": 0, "conduction_spin_splitting_meV": 0, "conduction_spin_splitting_coefficient_α_eV_Å": 0}, "ground_state": {"method": "r²SCAN", "program": "dft", "energy_above_hull_meV_per_atom": 0, "magnetic_order": "none"}, "notes_on_the_results": {"notes": ["Without the coupling, neither edge is a threefold level that lies clear of the other bands, so no split-off energy is given.", "The remaining notes are on the crystal's structure and ground state.", "At its size, the gap in r²SCAN is typically 20 to 40% too narrow, by our tests, and can be under half the real one."]}, "run_times": {"this_property": ["r²SCAN+SOC single point with band energies (16 atoms, 64 k-points, with a search for the band edges over many further k-points): 30 s on 16 vCPUs (Intel Xeon)."]}}